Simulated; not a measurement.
{"formula": "Ag2MgF8", "space_group": "P2_1/c", "property": "shifts of the vibrations at Γ with pressure", "method": {"name": "harmonic modes at Γ, from force constants by perturbation theory in r²SCAN, in cells with 2% less and more volume, with the shape and atoms relaxed", "program": "The DFT code, with our own scripts for the modes and their slopes", "known_error": "In our tests on 14 insulators without moments, half of 62 measured slopes, all under 10 cm⁻¹ per GPa, were met within 0.4, and nine in ten within 1.1."}, "notes": ["A Grüneisen parameter is −d ln ν/d ln V, and a slope is that times the frequency over the bulk modulus, both at zero pressure and 0 K.", "Under 50 cm⁻¹ neither a Grüneisen parameter nor a slope counts as a value, since a small error in the forces can change them much.", "In our tests, two codes' Grüneisen parameters differed by up to 0.15 for lines above 170 cm⁻¹, and mostly by up to 0.4 for those from 90 to 150, and none under 90 was compared. For a line near 90 cm⁻¹ that pressure softens fast, they were −5.9 and −4.4.", "Polar modes are taken at their transverse frequencies.", "The cell's angles change too, so the axes' changes needn't add up to the volume's.", "The remaining notes are on the crystal's structure and ground state.", "In our tests on oxides and fluorides of Cu or Ag that is beyond divalent, the gap in r²SCAN was typically 45 to 65% narrower than HSE06's, which may itself be too wide."], "values": {"highest_mode_slope_cm-1_per_GPa": 4.3, "highest_mode_gruneisen_parameter": 0.21, "least_gruneisen_parameter_of_modes_from_50_cm-1": -0.4, "modes": [{"frequency_cm-1": 40, "symmetry": "Ag", "allowed_in": "Raman", "gruneisen_parameter": null, "slope_cm-1_per_GPa": null, "kinetic_energy_and_motion": "Ag 58%, F 42%"}, {"frequency_cm-1": 69, "symmetry": "Bu", "allowed_in": "infrared", "gruneisen_parameter": 0.9, "slope_cm-1_per_GPa": 2.1, "kinetic_energy_and_motion": "F 69%, Ag 18%"}, {"frequency_cm-1": 69, "symmetry": "Ag", "allowed_in": "Raman", "gruneisen_parameter": 1.3, "slope_cm-1_per_GPa": 2.9, "kinetic_energy_and_motion": "F 63%, Ag 37%"}, {"frequency_cm-1": 71, "symmetry": "Au", "allowed_in": "infrared", "gruneisen_parameter": 1.1, "slope_cm-1_per_GPa": 2.4, "kinetic_energy_and_motion": "Ag 54%, F 41%"}, {"frequency_cm-1": 75, "symmetry": "Au", "allowed_in": "infrared", "gruneisen_parameter": 0.4, "slope_cm-1_per_GPa": 1.0, "kinetic_energy_and_motion": "F 87%"}, {"frequency_cm-1": 82, "symmetry": "Bg", "allowed_in": "Raman", "gruneisen_parameter": 1.0, "slope_cm-1_per_GPa": 2.6, "kinetic_energy_and_motion": "F 58%, Ag 42%"}, {"frequency_cm-1": 86, "symmetry": "Bg", "allowed_in": "Raman", "gruneisen_parameter": 1.1, "slope_cm-1_per_GPa": 3.1, "kinetic_energy_and_motion": "Ag 63%, F 37%"}, {"frequency_cm-1": 89, "symmetry": "Ag", "allowed_in": "Raman", "gruneisen_parameter": 1.5, "slope_cm-1_per_GPa": 4.4, "kinetic_energy_and_motion": "F 56%, Ag 44%"}, {"frequency_cm-1": 93, "symmetry": "Bu", "allowed_in": "infrared", "gruneisen_parameter": -0.4, "slope_cm-1_per_GPa": -1.1, "kinetic_energy_and_motion": "F 80%"}, {"frequency_cm-1": 98, "symmetry": "Au", "allowed_in": "infrared", "gruneisen_parameter": 0.8, "slope_cm-1_per_GPa": 2.6, "kinetic_energy_and_motion": "F 54%, Ag 36%"}, {"frequency_cm-1": 117, "symmetry": "Bg", "allowed_in": "Raman", "gruneisen_parameter": 1.4, "slope_cm-1_per_GPa": 5.2, "kinetic_energy_and_motion": "Ag 75%, F 25%"}, {"frequency_cm-1": 118, "symmetry": "Bu", "allowed_in": "infrared", "gruneisen_parameter": 1.4, "slope_cm-1_per_GPa": 5.4, "kinetic_energy_and_motion": "F 50%, Ag 48%"}, {"frequency_cm-1": 127, "symmetry": "Bg", "allowed_in": "Raman", "gruneisen_parameter": 1.5, "slope_cm-1_per_GPa": 6.0, "kinetic_energy_and_motion": "F 90%"}, {"frequency_cm-1": 128, "symmetry": "Ag", "allowed_in": "Raman", "gruneisen_parameter": 0.8, "slope_cm-1_per_GPa": 3.1, "kinetic_energy_and_motion": "F 72%, Ag 28%"}, {"frequency_cm-1": 134, "symmetry": "Au", "allowed_in": "infrared", "gruneisen_parameter": 0.3, "slope_cm-1_per_GPa": 1.3, "kinetic_energy_and_motion": "F 83%"}, {"frequency_cm-1": 148, "symmetry": "Au", "allowed_in": "infrared", "gruneisen_parameter": 1.7, "slope_cm-1_per_GPa": 7.8, "kinetic_energy_and_motion": "F 80%"}, {"frequency_cm-1": 155, "symmetry": "Ag", "allowed_in": "Raman", "gruneisen_parameter": 0.9, "slope_cm-1_per_GPa": 4.7, "kinetic_energy_and_motion": "F 84%, Ag 16%"}, {"frequency_cm-1": 160, "symmetry": "Bg", "allowed_in": "Raman", "gruneisen_parameter": 1.0, "slope_cm-1_per_GPa": 4.9, "kinetic_energy_and_motion": "F 82%, Ag 18%"}, {"frequency_cm-1": 177, "symmetry": "Ag", "allowed_in": "Raman", "gruneisen_parameter": 1.57, "slope_cm-1_per_GPa": 8.8, "kinetic_energy_and_motion": "F 69%, Ag 31%"}, {"frequency_cm-1": 188, "symmetry": "Bu", "allowed_in": "infrared", "gruneisen_parameter": 1.4, "slope_cm-1_per_GPa": 8.4, "kinetic_energy_and_motion": "F 88%"}, {"frequency_cm-1": 190, "symmetry": "Au", "allowed_in": "infrared", "gruneisen_parameter": 0.58, "slope_cm-1_per_GPa": 3.5, "kinetic_energy_and_motion": "F 64%, Ag 31%"}, {"frequency_cm-1": 202, "symmetry": "Bg", "allowed_in": "Raman", "gruneisen_parameter": 0.74, "slope_cm-1_per_GPa": 4.8, "kinetic_energy_and_motion": "F 92%"}, {"frequency_cm-1": 203, "symmetry": "Bu", "allowed_in": "infrared", "gruneisen_parameter": 1.33, "slope_cm-1_per_GPa": 8.6, "kinetic_energy_and_motion": "F 85%"}, {"frequency_cm-1": 211, "symmetry": "Au", "allowed_in": "infrared", "gruneisen_parameter": 0.13, "slope_cm-1_per_GPa": 0.8, "kinetic_energy_and_motion": "F 77%, Mg 18%"}, {"frequency_cm-1": 213, "symmetry": "Ag", "allowed_in": "Raman", "gruneisen_parameter": 0.31, "slope_cm-1_per_GPa": 2.1, "kinetic_energy_and_motion": "F 97%"}, {"frequency_cm-1": 221, "symmetry": "Bg", "allowed_in": "Raman", "gruneisen_parameter": 1.99, "slope_cm-1_per_GPa": 14.1, "kinetic_energy_and_motion": "F 96%"}, {"frequency_cm-1": 224, "symmetry": "Au", "allowed_in": "infrared", "gruneisen_parameter": 0.52, "slope_cm-1_per_GPa": 3.7, "kinetic_energy_and_motion": "F 75%, Mg 16%"}, {"frequency_cm-1": 232, "symmetry": "Bu", "allowed_in": "infrared", "gruneisen_parameter": 0.27, "slope_cm-1_per_GPa": 2.0, "kinetic_energy_and_motion": "F 66%, Mg 21%"}, {"frequency_cm-1": 234, "symmetry": "Bu", "allowed_in": "infrared", "gruneisen_parameter": 0.06, "slope_cm-1_per_GPa": 0.4, "kinetic_energy_and_motion": "F 74%, Mg 16%"}, {"frequency_cm-1": 236, "symmetry": "Ag", "allowed_in": "Raman", "gruneisen_parameter": 0.21, "slope_cm-1_per_GPa": 1.6, "kinetic_energy_and_motion": "F 87%"}, {"frequency_cm-1": 249, "symmetry": "Bu", "allowed_in": "infrared", "gruneisen_parameter": 0.7, "slope_cm-1_per_GPa": 5.6, "kinetic_energy_and_motion": "F 76%, Mg 15%"}, {"frequency_cm-1": 254, "symmetry": "Au", "allowed_in": "infrared", "gruneisen_parameter": 0.18, "slope_cm-1_per_GPa": 1.5, "kinetic_energy_and_motion": "F 78%"}, {"frequency_cm-1": 262, "symmetry": "Bg", "allowed_in": "Raman", "gruneisen_parameter": 0.53, "slope_cm-1_per_GPa": 4.4, "kinetic_energy_and_motion": "F 80%, Ag 20%"}, {"frequency_cm-1": 265, "symmetry": "Ag", "allowed_in": "Raman", "gruneisen_parameter": 0.59, "slope_cm-1_per_GPa": 5.0, "kinetic_energy_and_motion": "F 97%"}, {"frequency_cm-1": 269, "symmetry": "Au", "allowed_in": "infrared", "gruneisen_parameter": 0.19, "slope_cm-1_per_GPa": 1.6, "kinetic_energy_and_motion": "F 69%, Mg 23%"}, {"frequency_cm-1": 274, "symmetry": "Bg", "allowed_in": "Raman", "gruneisen_parameter": 0.48, "slope_cm-1_per_GPa": 4.2, "kinetic_energy_and_motion": "F 95%"}, {"frequency_cm-1": 283, "symmetry": "Bu", "allowed_in": "infrared", "gruneisen_parameter": 0.61, "slope_cm-1_per_GPa": 5.5, "kinetic_energy_and_motion": "F 86%"}, {"frequency_cm-1": 285, "symmetry": "Bg", "allowed_in": "Raman", "gruneisen_parameter": 0.57, "slope_cm-1_per_GPa": 5.2, "kinetic_energy_and_motion": "F 97%"}, {"frequency_cm-1": 295, "symmetry": "Ag", "allowed_in": "Raman", "gruneisen_parameter": 0.87, "slope_cm-1_per_GPa": 8.2, "kinetic_energy_and_motion": "F 94%"}, {"frequency_cm-1": 319, "symmetry": "Ag", "allowed_in": "Raman", "gruneisen_parameter": 1.02, "slope_cm-1_per_GPa": 10.4, "kinetic_energy_and_motion": "F 92%"}, {"frequency_cm-1": 325, "symmetry": "Bg", "allowed_in": "Raman", "gruneisen_parameter": 1.16, "slope_cm-1_per_GPa": 12.0, "kinetic_energy_and_motion": "F 94%"}, {"frequency_cm-1": 331, "symmetry": "Au", "allowed_in": "infrared", "gruneisen_parameter": 0.52, "slope_cm-1_per_GPa": 5.5, "kinetic_energy_and_motion": "Mg 54%, F 45%; stretches Mg–F"}, {"frequency_cm-1": 337, "symmetry": "Bu", "allowed_in": "infrared", "gruneisen_parameter": 0.7, "slope_cm-1_per_GPa": 7.6, "kinetic_energy_and_motion": "Mg 60%, F 31%; stretches Mg–F"}, {"frequency_cm-1": 369, "symmetry": "Bu", "allowed_in": "infrared", "gruneisen_parameter": 0.67, "slope_cm-1_per_GPa": 7.9, "kinetic_energy_and_motion": "Mg 61%, F 38%; stretches Mg–F"}, {"frequency_cm-1": 370, "symmetry": "Au", "allowed_in": "infrared", "gruneisen_parameter": 1.01, "slope_cm-1_per_GPa": 12.0, "kinetic_energy_and_motion": "Mg 62%, F 34%; stretches Mg–F"}, {"frequency_cm-1": 407, "symmetry": "Bu", "allowed_in": "infrared", "gruneisen_parameter": 1.08, "slope_cm-1_per_GPa": 14.1, "kinetic_energy_and_motion": "Mg 53%, F 45%; stretches Mg–F"}, {"frequency_cm-1": 418, "symmetry": "Au", "allowed_in": "infrared", "gruneisen_parameter": 1.01, "slope_cm-1_per_GPa": 13.6, "kinetic_energy_and_motion": "Mg 55%, F 41%; stretches Mg–F"}, {"frequency_cm-1": 469, "symmetry": "Bg", "allowed_in": "Raman", "gruneisen_parameter": 0.13, "slope_cm-1_per_GPa": 2.0, "kinetic_energy_and_motion": "F 100%; stretches Ag–F"}, {"frequency_cm-1": 483, "symmetry": "Ag", "allowed_in": "Raman", "gruneisen_parameter": 0.24, "slope_cm-1_per_GPa": 3.7, "kinetic_energy_and_motion": "F 100%; stretches Ag–F"}, {"frequency_cm-1": 483, "symmetry": "Au", "allowed_in": "infrared", "gruneisen_parameter": 0.21, "slope_cm-1_per_GPa": 3.3, "kinetic_energy_and_motion": "F 94%; stretches Ag–F and Mg–F"}, {"frequency_cm-1": 498, "symmetry": "Bu", "allowed_in": "infrared", "gruneisen_parameter": 0.31, "slope_cm-1_per_GPa": 5.0, "kinetic_energy_and_motion": "F 91%; stretches Ag–F and Mg–F"}, {"frequency_cm-1": 531, "symmetry": "Bg", "allowed_in": "Raman", "gruneisen_parameter": 0.24, "slope_cm-1_per_GPa": 4.1, "kinetic_energy_and_motion": "F 98%; stretches Ag–F"}, {"frequency_cm-1": 549, "symmetry": "Ag", "allowed_in": "Raman", "gruneisen_parameter": 0.19, "slope_cm-1_per_GPa": 3.2, "kinetic_energy_and_motion": "F 98%; stretches Ag–F"}, {"frequency_cm-1": 550, "symmetry": "Bu", "allowed_in": "infrared", "gruneisen_parameter": 0.35, "slope_cm-1_per_GPa": 6.1, "kinetic_energy_and_motion": "F 91%; stretches Ag–F and Mg–F"}, {"frequency_cm-1": 550, "symmetry": "Au", "allowed_in": "infrared", "gruneisen_parameter": 0.22, "slope_cm-1_per_GPa": 3.9, "kinetic_energy_and_motion": "F 88%; stretches Ag–F and Mg–F"}, {"frequency_cm-1": 562, "symmetry": "Ag", "allowed_in": "Raman", "gruneisen_parameter": 0.27, "slope_cm-1_per_GPa": 4.9, "kinetic_energy_and_motion": "F 74%, Ag 26%; stretches Ag–F"}, {"frequency_cm-1": 564, "symmetry": "Bu", "allowed_in": "infrared", "gruneisen_parameter": 0.27, "slope_cm-1_per_GPa": 4.9, "kinetic_energy_and_motion": "F 75%, Ag 25%; stretches Ag–F"}, {"frequency_cm-1": 587, "symmetry": "Bg", "allowed_in": "Raman", "gruneisen_parameter": 0.15, "slope_cm-1_per_GPa": 2.8, "kinetic_energy_and_motion": "F 77%, Ag 23%; stretches Ag–F"}, {"frequency_cm-1": 594, "symmetry": "Au", "allowed_in": "infrared", "gruneisen_parameter": 0.18, "slope_cm-1_per_GPa": 3.4, "kinetic_energy_and_motion": "F 75%, Ag 25%; stretches Ag–F"}, {"frequency_cm-1": 594, "symmetry": "Bu", "allowed_in": "infrared", "gruneisen_parameter": 0.07, "slope_cm-1_per_GPa": 1.3, "kinetic_energy_and_motion": "F 77%, Ag 23%; stretches Ag–F"}, {"frequency_cm-1": 596, "symmetry": "Ag", "allowed_in": "Raman", "gruneisen_parameter": 0.1, "slope_cm-1_per_GPa": 2.0, "kinetic_energy_and_motion": "F 75%, Ag 25%; stretches Ag–F"}, {"frequency_cm-1": 612, "symmetry": "Au", "allowed_in": "infrared", "gruneisen_parameter": 0.29, "slope_cm-1_per_GPa": 5.6, "kinetic_energy_and_motion": "F 76%, Ag 22%; stretches Ag–F"}, {"frequency_cm-1": 642, "symmetry": "Bg", "allowed_in": "Raman", "gruneisen_parameter": 0.21, "slope_cm-1_per_GPa": 4.3, "kinetic_energy_and_motion": "F 77%, Ag 23%; stretches Ag–F"}], "bulk_modulus_GPa": 31, "percent_change_of_axes_for_1_percent_of_volume": {"a": 0.24, "b": 0.54, "c": 0.24}}, "structure": {"cell": {"a": 5.47, "b": 5.186, "c": 10.903, "beta": 108.99}, "sites": [["Ag", "4e", 0.3609, 0.2227, 0.3263], ["Mg", "2a", 0, 0, 0], ["F", "4e", 0.0601, 0.1381, 0.1795], ["F", "4e", 0.1585, 0.2013, 0.4425], ["F", "4e", 0.3334, 0.6908, 0.5306], ["F", "4e", 0.4389, 0.7305, 0.2871]], "relaxed_in": "r²SCAN", "starting_structure": "a guess, made by putting other elements into another crystal's structure, and relaxing or resizing it with learned potentials"}, "ground_state": {"method": "r²SCAN", "program": "dft", "energy_above_hull_meV_per_atom": 0, "magnetic_order": "none"}, "notes_on_the_results": {"notes": ["A separate calculation of its harmonic spectrum, by frozen waves, found no imaginary mode at its own wavevectors."]}, "run_times": {"this_property": ["r²SCAN relaxation in a fixed cell, 9 runs (22 atoms, 140 k-points): from 15 s (2 steps) to 27 s (5 steps) on 16 vCPUs (AMD EPYC), summing to 3.2 min.", "r²SCAN DFPT Γ-point phonons with their ground state, 3 runs (22 atoms, 48 k-points): 35 to 71 s each on 16 vCPUs, summing to 2.9 min.", "Together these used 97 vCPU-minutes."]}}